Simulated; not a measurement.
{"formula": "Tl3VSe4", "space_group": "I-43m", "property": "relaxed structure and formation energy", "method": {"name": "r²SCAN+rVV10", "program": "our DFT code", "known_error": "On compounds with a large volume per atom in our tests, it missed measured formation enthalpies by 0.06 eV per atom and volumes by 1.7% on average. Its competing phases and elements may have used one too. Put on one zero, their energies agreed within 0.13 meV per atom in nine of ten, but about one magnetic run in fifty ended in another state."}, "notes": ["A learned potential took the relaxation's first steps, and DFT finished it. No distortion of lower symmetry was looked for, except any that an order of spins or orbitals brings, so the crystal may be unstable against one.", "The values with spin–orbit coupling rest on a further run, with no atom moved. All the others leave it out. In our tests on six compounds, our DFT code and VASP differed by 0.01 eV per atom on average in the coupling's effect on the formation energy.", "The hull is built from a list of measured and predicted phases of these elements, in the same method. Most of those were relaxed by a learned potential and then loosely by DFT, which in a few left the potential's cell as it was.", "In our tests the cohesive energies of 22 transition metals missed by 0.4 eV per atom on average, and a compound carries its elements' errors in proportion.", "Without spin–orbit coupling, which lowers free atoms of Tl, Pb, Bi and Po, the cohesive energy is too high.", "The formation energy is relative to hcp Tl, bcc V and trigonal Se.", "Our list of phases has no other structure of this formula, so none was compared.", "The gap in r²SCAN+rVV10 is typically 20 to 30% too narrow, by our tests."], "values": {"formation_energy_eV_per_atom": -0.632, "energy_above_hull_meV_per_atom": 0, "cohesive_energy_eV_per_atom": 3.48, "band_gap_eV": 1.76, "gap_is_direct": true, "least_direct_gap_eV": 1.76, "density_g_per_cm3": 7.05, "volume_Å3_per_atom": 28.85, "magnetic_order": "none", "formation_energy_with_spin_orbit_eV_per_atom": -0.581, "band_gap_with_spin_orbit_eV": 1.74, "least_direct_gap_with_spin_orbit_eV": 1.74, "dimensions_of_bonding": 3, "is_polar": false, "nearest_neighbours_Å": {"V–Se": 2.28, "Tl–Se": 3.16}, "neighbours": {"Tl": "4 Se at 3.16 Å [TlSe₄, with angles of 72 and 131°]", "V": "4 Se at 2.28 Å [VSe₄ tetrahedron]", "Se": "1 V at 2.28 Å and 3 Tl at 3.16 Å"}, "shortest_distances_of_other_pairs_Å": {"Tl–Tl": 3.86, "Tl–V": 3.86}, "lowest_mixture_of_other_formulas": [{"formula": "TlSe", "space_group": "I4/mcm", "share_of_atoms": 0.375, "formation_energy_eV_per_atom": -0.371, "structure_is_from": "the Materials Project"}, {"formula": "V5Se8", "space_group": "C2/m", "share_of_atoms": 0.325, "formation_energy_eV_per_atom": -0.987, "structure_is_from": "the Materials Project"}, {"formula": "Tl5Se3", "space_group": "P4/n", "share_of_atoms": 0.3, "formation_energy_eV_per_atom": -0.415, "structure_is_from": "the Materials Project"}], "energy_above_that_mixture_meV_per_atom": -47}, "structure": {"cell": {"a": 7.729}, "sites": [["Tl", "6b", 0, 0.5, 0.5], ["V", "2a", 0, 0, 0], ["Se", "8c", 0.1703, 0.1703, 0.1703]], "relaxed_in": "r²SCAN+rVV10", "before_relaxation": {"source": "a calculated one from the Materials Project", "space_group": "I-43m", "cell": {"a": 7.839}, "sites": [["Tl", "6b", 0, 0.5, 0.5], ["V", "2a", 0, 0, 0], ["Se", "8c", 0.1681, 0.1681, 0.1681]]}}, "measured": ["The measured thermal conductivity of the lattice is 0.3 W/(m K) (quoted by Zhu et al., Energy & Environmental Science, 2021).", "The measured highest Raman-active phonon that isn't an LO mode is 366 cm⁻¹, at 300 K, by Raman spectroscopy (quoted by Zeng et al., Physical Review B, 2021)."], "notes_on_the_results": {"notes": ["Through its 4 Se, Tl shares edges with 2 V, and corners with 8 Tl (Tl–Se–Tl 120°). Through its 4 Se, V shares edges with 6 Tl.", "The relaxed crystal is itself among the listed phases, one from the Materials Project, and the Materials Project or the COD lists a sample in its space group.", "No moments survive from a start with parallel spins.", "The band gap is direct, at N."]}, "run_times": {"relaxation_and_ground_state": ["Our DFT code, r²SCAN+rVV10 single point, 2 runs (8 atoms): 6 s (3×3×3 k-mesh) and 13 s (32 k-points, spin-polarised) on 4 vCPUs (Intel Xeon 6975P-C).", "Our DFT code, r²SCAN+rVV10 relaxation, 2 runs (8 atoms): 13 s (32 k-points, 5 steps) and 22 s (6×6×6 k-mesh, 4 steps) on 4 vCPUs (Intel Xeon).", "Our DFT code, r²SCAN+rVV10 single point with band energies, 2 runs (8 atoms, 4×4×4 k-mesh): 13 s (bands at 19 k-points) and 13 s (bands at 7 k-points) on 4 vCPUs.", "Our DFT code, r²SCAN+rVV10+SOC single point with band energies (8 atoms, 3×3×3 k-mesh, bands at 8 k-points): 19 s on 4 vCPUs (Intel Xeon 6975P-C).", "Together these used 6.6 vCPU-minutes."]}}